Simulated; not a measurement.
{"title": "A matched pair for the selective deposition of Mo: MoCl₅, with aniline as the inhibitor, on Cu(111) and on SiO₂", "precursor": "MoCl₅ [molybdenum pentachloride]", "inhibitor": "aniline", "co-reactant": "H₂ [hydrogen]", "series": ["Selective deposition: MoCl₅ [molybdenum pentachloride], after aniline, on two surfaces. The first is each member in turn, and the second is amorphous SiO₂ with 4.1 OH per nm²", "Selective deposition: each precursor, after aniline, on two surfaces. The first is bare Cu(111), and the second is amorphous SiO₂ with 4.1 OH per nm²", "Selective deposition: MoCl₅ [molybdenum pentachloride], after each inhibitor, on two surfaces. The first is bare Cu(111), and the second is amorphous SiO₂ with 4.1 OH per nm²"], "method": "Plane-wave PAW DFT, on periodic slabs. Learned potentials quenched any glass and proposed the poses and paths, and r²SCAN+rVV10 refined the lowest, so it gives the structures, bond lengths and charges. The other functionals' energies are single points on those structures, with hybrids only where the slab has a gap. A lower pose or path may exist, and only a few sorts of first reaction were searched. On a layer those were up to three sorts at what is left of the surface, and one attack on the inhibitor.", "known_errors": "Such calculations failed our test of whether they predict a measured selectivity. A kinetic rule, which we fixed beforehand, turned their energies into a call of growth on one surface, on the other, or with no selectivity. It was right for 22 of 50 published cases (44%), where always saying “no selectivity” is right for 25. Of the 25 selective cases it got 6 and had 3 backwards, and it called 9 of the other 25 selective. Where all the functionals agreed it was right for 19 of 38. On 24 further cases it got 11, as does that same guess. This tests the slabs, the energies and that rule together, and says nothing of any one energy's accuracy. The simpler comparisons of rates that are given here weren't tested themselves, and neither they nor the methods' agreement should be read as a forecast of whether or where a film grows. Each surface is one small, ideal patch, which is taken to stay as it is. A rate is that of the most reactive site that was found, however scarce, so a face with few such sites can seem as reactive as one with many. Steps, grain boundaries, dirt, later reactions, the precursor's decomposition in the gas and the growth of nuclei are left out, so a ratio of first steps' rates isn't a film's selectivity. This method's transition states missed our check against measurements: r²SCAN+rVV10 put 18 of 19, mostly of small molecules on silicon and metals, lower against the gas than experiments do, and was off by 0.38 eV on average (76% of their mean size, or 3.7 decades in a rate at 250 °C), and rev-vdW-DF2 by 0.30 eV (59%). A second check judged r²SCAN+rVV10's mean errors by pass marks that we fixed beforehand. Its measurements are mostly of small molecules, and its desorptions mostly of weakly bound ones, near 200 K. The 55 free-energy barriers to desorption from metals were 22% off, mostly too high, which passes, but is no better than guessing one value for all (rev-vdW-DF2 was 30% off, mostly too low, and misses). Without Au and Ag r²SCAN+rVV10's error is 32%, which would miss. The 31 on bare oxides and graphite were 18% off, which passes (rev-vdW-DF2 was 29% off, and misses). The 20 prefactors of desorption were 1.5 decades off, mostly too high, which only just passes, but is no better than guessing one value for all. The 16 free-energy barriers to a first reaction on metals were 26% off, mostly too low, which misses (rev-vdW-DF2 was 26% off, mostly too low, and misses). The 14 free-energy barriers to a layer's decomposition on metals were 51% off, mostly too high, which misses, and is no better than guessing one value for all (rev-vdW-DF2 was 50% off, and misses). The worst was four times too high, in a perfect layer that left its fragments no free site, and 3 more layers gave no value. The 10 chances that a precursor reacts at a collision were 4.2 decades off, too high in 8, which misses, and is no better than guessing one value for all (rev-vdW-DF2 was 4.0 decades off, too high in 8, and misses). About half of those references are our estimates from the dose that saturates a face, whereas the calculation is for its best site. The 12 chances that H₂ or CH₄ reacts at a collision with a metal were 1.6 decades off, too high in 12, which passes (rev-vdW-DF2 was 1.0 decades off, too high in 10, and passes). The 43 full layers' densities were 27% off, which misses. On metals the outcome was right for 42 of 43 molecules that react on heating, and 18 of 27 that leave whole, which misses. Another 5 of its slowest cases hadn't ended. No rate was checked for a precursor of Mo, Ru or Hf, on a native oxide, or for any precursor on a layer. The SiO₂ slab isn't in its lowest form. The values here count from the slab as it was prepared, unless they say otherwise.", "definitions": "Energies are electronic ones, in eV, with no zero-point term. A binding energy, a top and a reaction energy count from the surface and the molecule apart, and are negative where they lie lower. A reaction's top is its highest saddle, or what stands in for one, and its products may lie higher still. Its barrier is that top above the whole molecule's bound state, as it's given. No barrier was searched between that state and the gas or a path's start, so the desorption barrier is taken as the binding's size. A reaction's values are those of the site where its path was followed, and its product may lie lower at another. A table of the fastest reaction's rates takes each method's own fastest at each temperature. But on a layer each reaction's way in from the gas was followed too, and gives the top where it's the harder step. A layer's loss counts from the intact layer, with any co-reactant apart. It's that of one of the better-held molecules, so a weaker one may go sooner, and the last ones later. A method that has no value for it is given r²SCAN+rVV10's in the fates. Those and the uptakes are a freshly dosed layer's, before any co-reactant. A star marks what is bound to the surface, and ·H a molecule or ligand that has taken up a hydrogen.", "rates": {"about": "Rates are by transition-state theory, from each named method's energies on r²SCAN+rVV10's structures, with a value for each temperature. The spread is the range of the methods' logarithms. rev-vdW-DF2 and optB88-vdW are close kin, so their agreement shows little. Gases are ideal, with their translation, rigid rotation, symmetry number and spin. Calculated vibrations are r²SCAN+rVV10's harmonic ones, of the whole molecule and of the surface's light atoms that it engages. A small imaginary one counts as real, and any under 50 cm⁻¹ is raised to that. Vibrations from the clean face are r²SCAN+rVV10's harmonic ones for the same sort of state without the inhibitor, so they leave out any entropy that crowding takes. Estimated vibrations come from a rule of ours, which turns a gas's rigid motions into soft vibrations and is fitted to calculated ones, so their prefactors are only typical ones. On 919 calculated states, most of them outside that fit, it misses the free energy's thermal part by 12% on average (about 13-fold in a rate at 280 °C), and by far more with bulky ligands, so it's shifted to match a like calculated state where there is one. Every site is taken to cover 0.2 nm², to match the calculated one, to ignore its neighbours and to trap each molecule that strikes it while it's empty. Desorption follows from that by detailed balance. “At once” marks a constant over kT/h, about 10¹³ s⁻¹, where this theory fails and no spread is given. A reaction's rate is how fast an unreacted site is converted for good, if that were its only reaction. A product can fall back until its by-product leaves, or until a further step uses it up, which is assumed to take a second. Only the time that a site spends unreacted is counted, so a rate can exceed that step's. A layer's group that leaves as a molecule counts as lost only once it's in the gas. An H atom that splits off an arriving molecule on a metal is assumed not to return. The rate includes the wait for a molecule, so it can't exceed the collisions, and methods that all reach that limit may still differ on the barrier. Tunnelling, other conformers and a weakly bound molecule's free gliding are left out, so the spread isn't the whole error. These are single steps on an ideal face, and not rates of growth.", "celsius": [250, 400, 550], "pressures_Pa": {"precursor": 10, "inhibitor": 100, "co-reactant": 100}}, "surfaces": {"Cu(111)": {"is": "bare Cu(111)", "work_function_eV": {"r²SCAN+rVV10": 4.93}}, "SiO₂": {"is": "amorphous SiO₂ with 4.1 OH per nm²", "note": "This is one patch of 1.5 nm² of one glass, whose sites differ from each other and from other patches'. It has strained small rings, and hollows about 5 Å deep.", "slab's_band_edges_from_the_vacuum_eV": {"r²SCAN+rVV10": {"highest_filled": -8.15, "lowest_empty": -1.93}, "HSE06-D3(BJ)": {"highest_filled": -9.09, "lowest_empty": -1.75}}}}, "precursor_on_the_clean_surfaces": {"Cu(111)": {"cell": "0.88 nm², 64 atoms before the gas, 4×4 k-points and 510 eV", "whole_molecule": {"held_by": "3 bonds between its Mo and the face's Cu and 6 bonds between its Cl and the face's Cu", "shortest_distances_Å": {"its Mo to the face's Cu": 2.61, "its Cl to the face's Cu": 2.32}, "its_most_stretched_bond": "Mo–Cl, by 14%", "bader_charge_of_the_bound_molecule_e": -1.17, "binding_energy_eV": {"r²SCAN+rVV10": -3.84, "rev-vdW-DF2": -2.63, "optB88-vdW": -2.68, "spread": "1.21 eV (32%)"}, "vibrations": "calculated", "desorption": {"log10_prefactor_per_second_at_400_C": 17.2, "log10_rate_constant_per_second": {"r²SCAN+rVV10": [-18.5, -10.5, -5.5], "rev-vdW-DF2": [-6.9, -1.5, 1.9], "optB88-vdW": [-7.4, -1.9, 1.6], "spread": [11.6, 9.0, 7.4]}}}, "fastest_reaction_by_r²SCAN+rVV10_at_400_C": {"equation": "MoCl₅ → MoCl₄* + Cl*", "doubts": ["Some of these results are doubtful; see the notes after them."], "sort": "scission of its Mo–Cl bond", "lengths_at_its_top_Å": {"Mo–Cl, parting": 3.39}, "bader_charge_of_the_gas's_atoms_at_its_end_e": -1.53, "reaction_energy_eV": {"r²SCAN+rVV10": -4.16, "rev-vdW-DF2": -2.82, "optB88-vdW": -2.86, "spread": "1.34 eV (32%)"}, "vibrations": "calculated", "log10_prefactor_per_second_at_400_C": 12.7, "notes_on_the_results": {"doubts": ["By r²SCAN+rVV10 at 400 °C its product mostly falls back, so its rate rests on the assumed further step, and would be higher if that is quicker, as when its parts move apart on the metal or one of them desorbs."]}}}, "SiO₂": {"cell": "1.45 nm², 101 atoms before the gas, 1×1 k-points and 540 eV", "whole_molecule": {"held_by": "1 bond between its Mo and the face's O and 1 hydrogen bond between its Cl and the face's H", "shortest_distances_Å": {"its Mo to the face's O": 2.28, "its Cl to the face's H": 2.11}, "bader_charge_of_the_bound_molecule_e": -0.04, "binding_energy_eV": {"r²SCAN+rVV10": -1.08, "rev-vdW-DF2": -0.9, "optB88-vdW": -1.18, "HSE06-D3(BJ)": -1.15, "spread": "0.28 eV (26%)"}, "vibrations": "calculated", "desorption": {"log10_prefactor_per_second_at_400_C": 17.6, "log10_rate_constant_per_second": {"r²SCAN+rVV10": [8.3, 10.4, 11.7], "rev-vdW-DF2": [10.0, 11.7, 12.8], "optB88-vdW": [7.4, 9.7, 11.1], "HSE06-D3(BJ)": [7.6, 9.9, 11.3], "spread": [2.6, 2.0, 1.7]}}}, "fastest_reaction_by_r²SCAN+rVV10_at_400_C": {"equation": "O–H* + MoCl₅ → O–MoCl₄* + HCl", "doubts": ["Some of these results are doubtful; see the notes after them."], "sort": "exchange of its Cl with the face's O–H", "lengths_at_its_top_Å": {"O–H, parting": 1.83, "H–Cl, forming": 1.31, "Mo–O, forming": 1.96}, "reaction_energy_with_the_by_product_in_the_gas_eV": {"r²SCAN+rVV10": -0.2, "rev-vdW-DF2": -0.15, "optB88-vdW": -0.4, "HSE06-D3(BJ)": -0.35, "spread": "0.25 eV (125%)"}, "the_same_with_the_product_settled_to_a_lower_form_which_the_rates_do_not_use_eV": {"r²SCAN+rVV10": -0.67, "rev-vdW-DF2": -0.5, "optB88-vdW": -0.65, "HSE06-D3(BJ)": -0.72, "spread": "0.22 eV (33%)"}, "desorption_barrier_of_the_by_product_eV": {"r²SCAN+rVV10": 0.34, "rev-vdW-DF2": 0.31, "optB88-vdW": 0.4, "HSE06-D3(BJ)": 0.37, "spread": "0.09 eV (26%)"}, "vibrations": "calculated", "log10_prefactor_per_second_at_400_C": 13.3, "notes_on_the_results": {"doubts": ["Another proposed path, which might be lower, came to nothing in DFT."]}}, "other_reactions": [{"equation": "MoCl₅ → MoCl₄* + Cl*", "no_result": "DFT followed it, but its top, its product or its rate was unsound, so its values are left out. As calculated it wasn't clearly faster than those that are given, though it might be."}]}}, "inhibitor_on_the_clean_surfaces": {"Cu(111)": {"cell": "0.88 nm², 64 atoms before the gas, 4×4 k-points and 510 eV", "whole_molecule": {"held_by": "1 bond between its N and the face's Cu", "shortest_distances_Å": {"its N to the face's Cu": 2.21}, "bader_charge_of_the_bound_molecule_e": 0.06, "binding_energy_eV": {"r²SCAN+rVV10": -1.18, "rev-vdW-DF2": -0.86, "optB88-vdW": -0.96, "spread": "0.32 eV (27%)"}, "vibrations": "calculated", "desorption": {"log10_prefactor_per_second_at_400_C": 16.9, "log10_rate_constant_per_second": {"r²SCAN+rVV10": [6.8, 9.1, 10.5], "rev-vdW-DF2": [9.8, 11.4, 12.4], "optB88-vdW": [8.9, 10.7, 11.8], "spread": [3.0, 2.3, 1.9]}}}, "fastest_reaction_by_r²SCAN+rVV10_at_400_C": {"equation": "aniline → NHPh* + H*, by N–H scission", "doubts": ["Some of these results are doubtful; see the notes after them."], "sort": "scission of its N–H bond", "lengths_at_its_top_Å": {"N–H, parting": 1.62}, "bader_charge_of_the_gas's_atoms_at_its_end_e": -0.78, "reaction_energy_eV": {"r²SCAN+rVV10": -0.78, "rev-vdW-DF2": -0.26, "optB88-vdW": -0.29, "spread": "0.52 eV (67%)"}, "vibrations": "calculated", "log10_prefactor_per_second_at_400_C": 12.7, "notes_on_the_results": {"doubts": ["By r²SCAN+rVV10 at 400 °C its H could return within a second, so its rate holds only if that H is carried off.", "Its reaction energy is that of a lower form of the product, to which no way was calculated."]}}, "other_reactions": [{"equation": "aniline → C₆H₆N* + H*, by C–H scission", "r²SCAN+rVV10": {"reaction_energy_eV": -0.48}}]}, "SiO₂": {"cell": "1.45 nm², 101 atoms before the gas, 1×1 k-points and 540 eV", "whole_molecule": {"held_by": "1 hydrogen bond between its N and the face's H", "shortest_distances_Å": {"its N to the face's H": 1.73}, "bader_charge_of_the_bound_molecule_e": 0.11, "binding_energy_eV": {"r²SCAN+rVV10": -1.13, "rev-vdW-DF2": -1.03, "optB88-vdW": -1.3, "HSE06-D3(BJ)": -1.16, "ωB97M-V": -1.17, "spread": "0.27 eV (24%)"}, "vibrations": "calculated", "desorption": {"log10_prefactor_per_second_at_400_C": 17.1, "log10_rate_constant_per_second": {"r²SCAN+rVV10": [7.5, 9.6, 11.0], "rev-vdW-DF2": [8.5, 10.4, 11.6], "optB88-vdW": [5.8, 8.4, 9.9], "HSE06-D3(BJ)": [7.2, 9.4, 10.8], "ωB97M-V": [7.1, 9.4, 10.8], "spread": [2.7, 2.0, 1.7]}}}, "fastest_reaction_by_r²SCAN+rVV10_at_400_C": {"equation": "OH* + aniline → NHPh* + H₂O", "doubts": ["Some of these results are doubtful; see the notes after them."], "sort": "condensation of its N–H with the face's O–H group", "lengths_at_its_top_Å": {"N–H, parting": 1.34, "O–H, parting": 1.34, "Si–N, forming": 1.85, "H–O, forming": 1.18}, "desorption_barrier_of_the_by_product_eV": {"r²SCAN+rVV10": 0.5, "rev-vdW-DF2": 0.38, "optB88-vdW": 0.46, "HSE06-D3(BJ)": 0.39, "ωB97M-V": 0.47, "spread": "0.12 eV (24%)"}, "vibrations": "calculated", "log10_prefactor_per_second_at_400_C": 11.8, "notes_on_the_results": {"doubts": ["An approximate top stands in for its transition state, so its rate is rough.", "Its top is a saddle that a separate search of ours found, and wasn't converged again here."]}}, "other_reactions": [{"equation": "aniline → NHPh* + H*, by N–H scission, opening one of the face's Si–O bonds", "r²SCAN+rVV10": {"reaction_energy_eV": -0.46}, "notes_on_the_results": {"doubts": ["At 400 °C its product mostly falls back."]}}]}}, "inhibitor_layers": {"Cu(111)": {"form": "a layer of C₆H₆N from aniline, held by N–Cu bonds (aniline → C₆H₆N* + ½ H₂)", "height_Å": 6.4, "bonds_to_the_face": {"N–Cu": {"for_each_molecule": 2.0, "mean_Å": 2.04}}, "share_of_the_face_hidden_from_above": 1.0, "widest_opening_from_above_Å": 0.1, "widest_opening_with_one_missing_Å": 1.8, "energy_of_adding_the_first_eV": {"r²SCAN+rVV10": -0.46, "rev-vdW-DF2": -0.1, "optB88-vdW": -0.18, "spread": "0.36 eV (78%)"}, "notes_on_the_results": {"doubts": ["At 200 °C, with the inhibitor at 100 Pa and what it gives off at 0.1 Pa, this layer's free energy is about 1.2 eV a cell above that of the clean face, by r²SCAN+rVV10 and a lone molecule's thermal terms. So it would fill only with more of the inhibitor, or less of that gas."]}}, "SiO₂": {"form": "a layer of C₆H₆N from aniline, held by N–Si bonds, in place of some of the face's OH (aniline + OH* → C₆H₆N* + H₂O)", "molecules_in_the_cell": 5, "molecules_per_nm2": 3.4, "height_Å": 3.9, "bonds_to_the_face": {"N–Si": {"mean_Å": 1.7}}, "hydrogen_bonds": {"the face's O–H to its N": {"for_each_molecule": 0.2, "mean_Å": 1.78}, "its N–H to the face's O": {"for_each_molecule": 0.2, "mean_Å": 2.17}}, "share_of_the_face_hidden_from_above": 0.81, "widest_opening_from_above_Å": 3.2, "widest_opening_with_one_missing_Å": 4.3, "energy_of_adding_the_first_eV": {"r²SCAN+rVV10": 0.11, "rev-vdW-DF2": 0.12, "optB88-vdW": -0.07, "HSE06-D3(BJ)": -0.05, "ωB97M-V": 0.0, "spread": "0.19 eV (173%)"}, "notes_on_the_results": {"doubts": ["By r²SCAN+rVV10 this form wouldn't be taken up in 100 s at 100 Pa and then stay for a second, between 100 and 300 °C, so the layer may not form.", "At 200 °C, with the inhibitor at 100 Pa and what it gives off at 0.1 Pa, this layer's free energy is about 0.4 eV a cell above that of a layer of 1 molecule, by r²SCAN+rVV10 and a lone molecule's thermal terms. So it would fill only with more of the inhibitor, or less of that gas."]}}}, "precursor_on_a_full_layer": {"SiO₂": "It wasn't calculated, since this layer isn't shown to stay at any of these temperatures, by any of the methods."}, "precursor_on_a_layer_with_one_molecule_missing": {"Cu(111)": {"note": "These take the layer as given, though r²SCAN+rVV10 doesn't show it to stay at 400 or 550 °C.", "cell": "1.48 nm², with 199 atoms in the slab and its layer, 2×2 k-points and a cutoff of 510 eV", "doubts": ["Some of these results are doubtful; see the notes after them."], "whole_molecule": {"held_by": "the charge that it has traded with the surface, with no bond or hydrogen bond, going by distances", "shortest_distances_Å": {"its Cl to an inhibitor's H": 2.83}, "height_of_its_Mo_above_the_undisturbed_layer's_highest_heavy_atom_Å": 3.2, "bader_charge_of_the_bound_molecule_e": -0.55, "binding_energy_eV": {"r²SCAN+rVV10": -1.07, "rev-vdW-DF2": -0.89, "optB88-vdW": -1.09, "spread": "0.20 eV (19%)"}, "vibrations": "estimated", "desorption": {"log10_prefactor_per_second_at_400_C": 16.8, "log10_rate_constant_per_second": {"r²SCAN+rVV10": [7.9, 9.9, 11.2], "rev-vdW-DF2": [9.7, 11.3, 12.3], "optB88-vdW": [7.7, 9.8, 11.1], "spread": [2.0, 1.5, 1.2]}}}, "notes_on_the_results": {"doubts": ["The bound precursor is partly or wholly an ion, with no bond to the face or the layer. Such ions repel, so this binding holds only for about one to a cell, and doesn't show that they would fill the sites. No hybrid checked that transfer of charge, which semilocal functionals tend to overstate."]}}, "SiO₂": "It wasn't calculated, since this layer isn't shown to stay at any of these temperatures, by any of the methods."}, "run_times": {"about": "Measured hours of all the calculations that this pair draws on, most of which other records share. A card is a GPU.", "programs": ["dft", "dft", "PET-MAD-S 1.6.0", "simple-dftd3 1.7"], "r²SCAN+rVV10": {"core_hours": 1314.4}, "rev-vdW-DF2": {"core_hours": 158.23}, "optB88-vdW": {"core_hours": 145.11}, "HSE06-D3(BJ)": {"core_hours": 4.04, "card_hours": 0.14}, "ωB97M-V": {"core_hours": 6.77, "card_hours": 0.16}, "searches, and other runs": {"core_hours": 533.37, "card_hours": 0.21}}}